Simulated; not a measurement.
{"material": "K₀.₅Ag₀.₅SbO₃/SrSn₀.₇₅Ge₀.₂₅O₃ on BaGeO₃(001)", "family": "junctions of perovskite oxides", "design": {"substrate": "BaGeO3", "face": "001", "first": "K0.5Ag0.5SbO3", "second": "SrSn0.75Ge0.25O3"}, "junction": "K₀.₅Ag₀.₅SbO₃/SrSn₀.₇₅Ge₀.₂₅O₃ on BaGeO₃(001)", "structure": "perovskite", "substrate": "BaGeO₃", "face": "(001)", "method": {"program": "dft", "version": "0.2.0 for most permittivities and relaxations of superlattices", "settings": "PAW at 520 eV. Each layer is relaxed in r²SCAN as a strained bulk crystal. Its band edges are those of a dielectric-dependent hybrid, which is PBE0 with its share of exact exchange set once to the inverse of the layer's electronic permittivity in r²SCAN. r²SCAN adds the shifts from a finer k-mesh and from spin–orbit coupling. The potentials at the atoms of an r²SCAN superlattice line up the two layers, whose middles are held while the interfaces relax, and the barriers are the mean of its two interfaces'."}, "check_against_measurements": {"summary": "The barrier for holes was compared with five measured junctions (Schafranek et al., 2011; Treske et al., 2015; Baniecki et al., 2017; Kim et al., 2019; Hoffmann et al., 2026), which are too few for a verdict. Two of the five are photoemission values that their authors think 0.3 and 0.4 eV too small, and two more junctions were left out since laboratories disagree. Its mean error was 0.58 eV in a value, more than the measured values' mean size of 0.34 eV, and 0.43 eV in a change between two junctions, which beats predicting no change (0.73 eV) only through one of the five. Two barriers calculated as 1.1 eV were measured as 0.16 and 0.30 eV, and one calculated as −0.54 eV as 0.15 eV. HSE06, which hadn't been chosen beforehand, did better on the same five, with 0.37 eV in a value and 0.16 eV in a change. The barrier for electrons did worse than predicting no change, with a mean error of 1.2 eV on six junctions, whose values were derived from valence offsets and gaps, or from tunnelling fits that their authors call underestimates (Kim et al., 2017 and 2019; Cho et al., 2021). Alloys and the gaps are unchecked.", "properties": {"barrier for holes": {"bar": "missed, with too few cases, an error in a change of 0.43 eV, against a bar of 0.35 and 0.73 for predicting no change, and an error in a value of 0.58 eV, against a bar of 0.17", "least_change_taken_as_resolved": "0.75 eV"}}, "failed": {"barrier for electrons": "an error in a change of 0.83 eV, against a bar of 0.13 and 0.27 for predicting no change"}}, "warnings": "An alloy is one small ordered cell, the interfaces are undoped, and the atoms don't vibrate. Whether a layer could be grown, or would relax its strain, separate or take another structure, is untested. Each bulk layer keeps a centre of inversion, so a ferroelectric is calculated unpolarised. The superlattice's free planes can polarise. In five junctions with a titanate, barring their moves in the plane changed the r²SCAN line-up by up to 0.05 eV. Relaxed in the DFT code's r²SCAN, eleven alloys' lattice constants lay from 0.1% below to 0.8% above the interpolated ones, so an alloy's strains can be out by that much. Two B cations in equal amounts are in rock-salt order, whose gap may be far from a random alloy's. The layers share an AO plane at one interface and a BO₂ plane at the other, and the barriers are the mean of the two. Those planes leave no charge even where the cations' valences differ, so any electron gas is left out.", "definitions": "The barrier for electrons is the second layer's conduction edge less the first's, and that for holes is the first's valence edge less the second's. Of the four methods, the last is the result, and the only one that the check against measurements speaks of. The substrate only sets the lattice in the plane. Strain is positive under tension, against a lattice that in an alloy is interpolated linearly between calculated ones.", "barriers_from_the_first_layer_into_the_second_eV": {"r²SCAN": {"electrons": 1.701, "holes": 0.477}, "HSE06": {"electrons": 1.981, "holes": 0.375}, "dielectric-dependent hybrid": {"electrons": 2.081, "holes": 0.831}, "that hybrid with spin–orbit coupling": {"electrons": 2.074, "holes": 0.881}}, "calculated_alignment": "straddling (type I)", "layers": [{"material": "K₀.₅Ag₀.₅SbO₃", "is_an_ordered_model_of_an_alloy": true, "strains_along_the_cell_vectors_in_the_plane_percent": [-0.41, -0.41], "principal_strains_in_the_plane_percent": [-0.41, -0.41], "strain_along_the_growth_percent": 0.49, "mean_bonds_A": {"Sb–O": 1.992}, "mean_B_O_B_angles_degrees": {"in the plane": 161.5, "across the plane": 160.9}, "electronic_permittivity_r2scan": 5.47, "share_of_exact_exchange": 0.183, "orbitals_of_the_edges_r2scan": {"valence": {"O 2p": 0.381, "Ag 4d": 0.61}, "conduction": {"O 2s": 0.135, "O 2p": 0.487, "Sb 5s": 0.234, "K 4s": 0.025, "Ag 5s": 0.035, "Ag 4d": 0.081}}, "gap_eV": {"r²SCAN": 0.248, "HSE06": 1.027, "dielectric-dependent hybrid": 1.196, "that hybrid with spin–orbit coupling": 1.153}, "structure_before_relaxing_A": {"symbols": ["O", "O", "O", "O", "O", "O", "O", "O", "O", "O", "O", "O", "Sb", "Sb", "Sb", "Sb", "K", "Ag", "K", "Ag"], "cell": [[5.541, 0.0, 0.0], [0.0, 5.541, 0.0], [0.0, 0.0, 7.887579]], "positions": [[1.246725, 1.523775, -0.197207], [4.017225, 1.246725, 0.197207], [1.523775, 4.294275, -0.197207], [4.294275, 4.017225, 0.197207], [0.277026, 0.0, 1.971895], [2.493474, 2.7705, 1.971895], [1.246725, 1.523775, 4.140996], [4.017225, 1.246725, 3.746583], [1.523775, 4.294275, 4.140996], [4.294275, 4.017225, 3.746583], [-0.277026, 0.0, 5.915684], [3.047526, 2.7705, 5.915684], [0.0, 0.0, 0.0], [2.7705, 2.7705, 0.0], [0.0, 0.0, 3.94379], [2.7705, 2.7705, 3.94379], [2.7705, 0.0, 1.971895], [0.0, 2.7705, 1.971895], [2.7705, 0.0, 5.915684], [0.0, 2.7705, 5.915684]]}, "structure_after_relaxing_A": {"symbols": ["O", "O", "O", "O", "O", "O", "O", "O", "O", "O", "O", "O", "Sb", "Sb", "Sb", "Sb", "K", "Ag", "K", "Ag"], "cell": [[5.541, 0.0, 0.0], [0.0, 5.541, 0.0], [0.0, 0.0, 7.906522]], "positions": [[1.218884, 1.551612, 7.581449], [3.987657, 1.217161, -3.5e-05], [1.553343, 4.323839, 7.906557], [4.322116, 3.989388, 0.325073], [0.157855, 0.291871, 1.97663], [2.478648, 2.612588, 1.97663], [1.218884, 1.551612, 4.278334], [3.987657, 1.217161, 3.953296], [1.553343, 4.323839, 3.953226], [4.322116, 3.989388, 3.628188], [5.383145, -0.291871, 5.929891], [3.062352, 2.928412, 5.929891], [0.0, -0.0, 0.0], [2.7705, 2.7705, 0.0], [0.0, -0.0, 3.953261], [2.7705, 2.7705, 3.953261], [2.806268, -0.035756, 1.97663], [0.028286, 2.742221, 1.97663], [2.734732, 0.035756, 5.929891], [-0.028286, 2.798779, 5.929891]]}}, {"material": "SrSn₀.₇₅Ge₀.₂₅O₃", "is_an_ordered_model_of_an_alloy": true, "strains_along_the_cell_vectors_in_the_plane_percent": [-1.7, -1.7], "principal_strains_in_the_plane_percent": [-1.7, -1.7], "strain_along_the_growth_percent": 2.24, "mean_bonds_A": {"Sn–O": 2.041, "Ge–O": 1.913}, "mean_B_O_B_angles_degrees": {"in the plane": 159.3, "across the plane": 179.7}, "electronic_permittivity_r2scan": 4.0, "share_of_exact_exchange": 0.25, "orbitals_of_the_edges_r2scan": {"valence": {"O 2p": 0.994}, "conduction": {"O 2s": 0.242, "O 2p": 0.154, "Sn 5s": 0.424, "Ge 4s": 0.125, "Sr 4s": 0.005, "Sr 5s": 0.048}}, "gap_eV": {"r²SCAN": 2.426, "HSE06": 3.383, "dielectric-dependent hybrid": 4.109, "that hybrid with spin–orbit coupling": 4.108}, "structure_before_relaxing_A": {"symbols": ["O", "O", "O", "O", "O", "O", "O", "O", "O", "O", "O", "O", "Sn", "Sn", "Sn", "Ge", "Sr", "Sr", "Sr", "Sr"], "cell": [[5.541, 0.0, 0.0], [0.0, 5.541, 0.0], [0.0, 0.0, 8.054586]], "positions": [[1.246725, 1.523775, -0.201363], [4.017225, 1.246725, 0.201363], [1.523775, 4.294275, -0.201363], [4.294275, 4.017225, 0.201363], [0.277053, 0.0, 2.013646], [2.493447, 2.7705, 2.013646], [1.246725, 1.523775, 4.228656], [4.017225, 1.246725, 3.82593], [1.523775, 4.294275, 4.228656], [4.294275, 4.017225, 3.82593], [-0.277053, 0.0, 6.040939], [3.047553, 2.7705, 6.040939], [0.0, 0.0, 0.0], [2.7705, 2.7705, 0.0], [0.0, 0.0, 4.027293], [2.7705, 2.7705, 4.027293], [2.7705, 0.0, 2.013646], [0.0, 2.7705, 2.013646], [2.7705, 0.0, 6.040939], [0.0, 2.7705, 6.040939]]}, "structure_after_relaxing_A": {"symbols": ["O", "O", "O", "O", "O", "O", "O", "O", "O", "O", "O", "O", "Sn", "Sn", "Sn", "Ge", "Sr", "Sr", "Sr", "Sr"], "cell": [[5.541, 0.0, 0.0], [0.0, 5.541, 0.0], [0.001362, 0.000729, 8.150929]], "positions": [[1.055104, 1.721873, 8.150565], [3.819909, 1.05379, -0.004113], [1.722452, 4.487939, 8.155041], [4.487257, 3.819856, 0.000364], [-0.002073, 0.003855, 2.05573], [2.773407, 2.766956, 2.132101], [1.614566, 1.266644, 4.076365], [4.275413, 1.614224, 4.079802], [1.266949, 3.927505, 4.071126], [3.927795, 4.275085, 4.074564], [5.544434, -0.003125, 6.095198], [2.768954, 2.774773, 6.018828], [0.0, -0.0, -0.0], [2.7705, 2.7705, -0.0], [0.000681, 0.000365, 4.075464], [2.771181, 2.770865, 4.075464], [2.771313, 0.000787, 2.114171], [-5.5e-05, 2.770234, 2.114219], [2.771048, -5.7e-05, 6.036758], [0.001416, 2.771495, 6.036709]]}}], "superlattice": {"thicknesses_A": {"K₀.₅Ag₀.₅SbO₃": 21.7, "SrSn₀.₇₅Ge₀.₂₅O₃": 26.5}, "atoms_held": [1, 3, 6, 8, 11, 14, 17, 20, 23, 26, 29, 31, 34, 36, 39, 42, 45, 48, 51, 53, 56, 59, 63, 66, 70, 73, 76, 79, 82, 85, 89, 92, 95, 98, 102, 105, 108, 111, 115, 118], "structure_before_relaxing_A": {"symbols": ["O", "O", "O", "O", "O", "O", "O", "O", "O", "O", "O", "O", "O", "O", "O", "O", "O", "O", "O", "O", "O", "O", "O", "O", "O", "O", "O", "O", "O", "O", "O", "O", "O", "Sb", "Sb", "Sb", "Sb", "Sb", "Sb", "Sb", "Sb", "Sb", "Sb", "Sb", "K", "K", "K", "Ag", "Ag", "Ag", "K", "K", "Ag", "Ag", "Ag", "O", "O", "O", "O", "O", "O", "O", "O", "O", "O", "O", "O", "O", "O", "O", "O", "O", "O", "O", "O", "O", "O", "O", "O", "O", "O", "O", "O", "O", "O", "O", "O", "O", "O", "O", "O", "O", "O", "O", "Sn", "Sn", "Sn", "Sn", "Sn", "Sn", "Sn", "Sn", "Sn", "Sn", "Ge", "Ge", "Ge", "Sr", "Sr", "Sr", "Sr", "Sr", "Sr", "Sr", "Sr", "Sr", "Sr", "Sr", "Sr", "Sr"], "cell": [[5.541, 0.0, 0.0], [0.0, 5.541, 0.0], [0.004426, 0.002369, 48.233455]], "positions": [[1.223311, 1.553981, 47.908382], [1.218884, 1.551612, 7.581449], [1.218884, 1.551612, 15.487971], [3.987657, 1.217161, 7.906487], [3.987657, 1.217161, 15.813009], [1.553343, 4.323839, 3.5e-05], [1.553343, 4.323839, 7.906557], [1.553343, 4.323839, 15.813079], [4.322116, 3.989388, 8.231595], [4.322116, 3.989388, 16.138117], [0.157855, 0.291871, 1.97663], [0.157855, 0.291871, 9.883152], [0.157855, 0.291871, 17.789674], [2.478648, 2.612588, 1.97663], [2.478648, 2.612588, 9.883152], [2.478648, 2.612588, 17.789674], [1.218884, 1.551612, 4.278334], [1.218884, 1.551612, 12.184856], [1.218884, 1.551612, 20.091378], [3.987657, 1.217161, 3.953296], [3.987657, 1.217161, 11.859818], [3.987657, 1.217161, 19.76634], [1.553343, 4.323839, 3.953226], [1.553343, 4.323839, 11.859748], [1.553343, 4.323839, 19.76627], [4.322116, 3.989388, 3.628188], [4.322116, 3.989388, 11.53471], [4.322116, 3.989388, 19.441232], [5.383145, 5.249129, 5.929891], [5.383145, 5.249129, 13.836413], [3.062352, 2.928412, 5.929891], [3.062352, 2.928412, 13.836413], [3.062352, 2.928412, 21.742935], [-0.0, -0.0, 0.0], [5.541, 5.541, 7.906522], [5.541, 5.541, 15.813044], [2.7705, 2.7705, 7.906522], [2.7705, 2.7705, 15.813044], [5.541, 5.541, 3.953261], [5.541, 5.541, 11.859783], [5.541, 5.541, 19.766305], [2.7705, 2.7705, 3.953261], [2.7705, 2.7705, 11.859783], [2.7705, 2.7705, 19.766305], [2.806268, 5.505244, 1.97663], [2.806268, 5.505244, 9.883152], [2.806268, 5.505244, 17.789674], [0.028286, 2.742221, 1.97663], [0.028286, 2.742221, 9.883152], [0.028286, 2.742221, 17.789674], [2.734732, 0.035756, 5.929891], [2.734732, 0.035756, 13.836413], [5.512714, 2.798779, 5.929891], [5.512714, 2.798779, 13.836413], [5.512714, 2.798779, 21.742935], [1.054083, 1.721326, 23.780304], [1.055445, 1.722055, 31.931233], [1.056807, 1.722784, 40.082162], [3.82025, 1.053972, 23.776555], [3.821612, 1.054701, 31.927484], [3.822974, 1.05543, 40.078413], [3.824336, 1.056159, 48.229342], [1.721431, 4.487392, 23.78478], [1.722793, 4.488121, 31.935709], [1.724155, 4.48885, 40.086638], [4.487598, 3.820038, 23.781032], [4.48896, 3.820767, 31.931961], [4.490322, 3.821496, 40.08289], [4.487257, 3.819856, 0.000364], [5.539268, 0.004037, 25.836398], [5.54063, 0.004766, 33.987327], [5.541992, 0.005495, 42.138256], [2.773748, 2.767138, 25.912769], [2.77511, 2.767867, 34.063698], [2.776472, 2.768596, 42.214627], [1.614907, 1.266826, 27.857033], [1.616269, 1.267555, 36.007962], [1.617631, 1.268284, 44.158891], [4.275754, 1.614406, 27.86047], [4.277116, 1.615135, 36.011399], [4.278478, 1.615864, 44.162328], [1.26729, 3.927687, 27.851794], [1.268652, 3.928416, 36.002723], [1.270014, 3.929145, 44.153652], [3.928136, 4.275267, 27.855232], [3.929498, 4.275996, 36.006161], [3.93086, 4.276725, 44.15709], [0.002413, 5.537328, 21.724937], [0.003775, 5.538057, 29.875866], [0.005137, 5.538786, 38.026795], [0.006499, 5.539515, 46.177724], [2.769295, 2.774955, 29.799496], [2.770657, 2.775684, 37.950425], [2.772019, 2.776413, 46.101354], [5.541341, 5.541182, 23.780668], [5.542703, 5.541911, 31.931597], [5.544065, 5.54264, 40.082526], [2.770841, 2.770682, 23.780668], [2.772203, 2.771411, 31.931597], [2.773565, 2.77214, 40.082526], [2.7705, 2.7705, 0.0], [5.542022, 5.541547, 27.856132], [5.543384, 5.542276, 36.007061], [5.544746, 5.543005, 44.15799], [2.771522, 2.771047, 27.856132], [2.772884, 2.771776, 36.007061], [2.774246, 2.772505, 44.15799], [2.771654, 5.541969, 25.894839], [2.773016, 0.001698, 34.045768], [2.774378, 0.002427, 42.196697], [5.541286, 2.770416, 25.894887], [5.542648, 2.771145, 34.045816], [5.54401, 2.771874, 42.196745], [2.770027, 5.540396, 21.666497], [2.771389, 5.541125, 29.817426], [2.772751, 5.541854, 37.968355], [2.774113, 5.542583, 46.119284], [5.542757, 2.771677, 29.817377], [5.544119, 2.772406, 37.968306], [0.004481, 2.773135, 46.119235]]}, "structure_after_relaxing_A": {"symbols": ["O", "O", "O", "O", "O", "O", "O", "O", "O", "O", "O", "O", "O", "O", "O", "O", "O", "O", "O", "O", "O", "O", "O", "O", "O", "O", "O", "O", "O", "O", "O", "O", "O", "Sb", "Sb", "Sb", "Sb", "Sb", "Sb", "Sb", "Sb", "Sb", "Sb", "Sb", "K", "K", "K", "Ag", "Ag", "Ag", "K", "K", "Ag", "Ag", "Ag", "O", "O", "O", "O", "O", "O", "O", "O", "O", "O", "O", "O", "O", "O", "O", "O", "O", "O", "O", "O", "O", "O", "O", "O", "O", "O", "O", "O", "O", "O", "O", "O", "O", "O", "O", "O", "O", "O", "O", "Sn", "Sn", "Sn", "Sn", "Sn", "Sn", "Sn", "Sn", "Sn", "Sn", "Ge", "Ge", "Ge", "Sr", "Sr", "Sr", "Sr", "Sr", "Sr", "Sr", "Sr", "Sr", "Sr", "Sr", "Sr", "Sr"], "cell": [[5.541, 0.0, 0.0], [0.0, 5.541, 0.0], [0.004426, 0.002369, 48.233455]], "positions": [[1.235464, 1.486985, 47.843321], [1.218884, 1.551612, 7.581449], [1.221528, 1.550357, 15.485044], [3.987657, 1.217161, 7.906487], [3.989981, 1.228272, 15.813053], [1.604422, 4.368779, -0.198802], [1.553343, 4.323839, 7.906557], [1.543518, 4.322749, 15.813434], [4.322116, 3.989388, 8.231595], [4.311327, 4.001701, 16.132385], [0.153971, 0.269193, 1.960761], [0.157855, 0.291871, 9.883152], [0.156535, 0.311482, 17.784595], [2.494731, 2.618735, 1.999597], [2.478648, 2.612588, 9.883152], [2.462142, 2.617411, 17.789196], [1.204302, 1.559794, 4.283058], [1.218884, 1.551612, 12.184856], [1.229765, 1.541279, 20.130567], [3.981167, 1.194735, 3.936218], [3.987657, 1.217161, 11.859818], [3.923051, 1.156312, 19.809886], [1.573955, 4.344306, 3.943388], [1.553343, 4.323839, 11.859748], [1.615953, 4.392868, 19.811076], [4.345324, 3.975102, 3.620252], [4.322116, 3.989388, 11.53471], [4.358023, 3.957281, 19.373443], [5.383397, 5.245755, 5.933794], [5.383145, 5.249129, 13.836413], [3.064496, 2.923878, 5.925229], [3.062352, 2.928412, 13.836413], [3.03909, 2.971061, 21.696172], [0.037408, -0.019788, -0.006359], [5.541, 5.541, 7.906522], [5.537028, 5.544998, 15.805678], [2.7705, 2.7705, 7.906522], [2.767693, 2.775671, 15.807983], [5.547488, 5.538132, 3.955026], [5.541, 5.541, 11.859783], [5.530386, 5.535615, 19.750337], [2.771927, 2.764606, 3.942359], [2.7705, 2.7705, 11.859783], [2.779362, 2.784542, 19.759804], [2.837585, 5.478803, 1.916081], [2.806268, 5.505244, 9.883152], [2.801706, 5.511497, 17.771819], [0.048587, 2.740397, 1.968291], [0.028286, 2.742221, 9.883152], [0.036036, 2.737517, 17.764303], [2.736098, 0.036392, 5.926971], [2.734732, 0.035756, 13.836413], [5.510275, 2.798768, 5.92816], [5.512714, 2.798779, 13.836413], [5.489017, 2.816386, 21.844116], [1.11046, 1.666399, 23.530576], [1.055445, 1.722055, 31.931233], [1.050833, 1.730844, 40.047854], [3.832746, 1.099537, 23.851034], [3.821612, 1.054701, 31.927484], [3.824769, 1.057561, 40.083295], [4.010496, 1.123455, 48.029452], [1.673099, 4.476183, 23.850667], [1.722793, 4.488121, 31.935709], [1.724803, 4.488709, 40.090381], [4.373505, 3.94113, 24.132669], [4.48896, 3.820767, 31.931961], [4.481156, 3.83162, 40.131916], [4.473785, 3.898689, 0.122908], [5.678936, 0.170584, 25.849198], [5.54063, 0.004766, 33.987327], [5.615775, 0.066723, 42.141831], [2.623932, 2.644394, 25.940628], [2.77511, 2.767867, 34.063698], [2.710285, 2.690181, 42.222491], [1.590376, 1.288403, 28.014462], [1.616269, 1.267555, 36.007962], [1.578165, 1.302962, 44.286061], [4.244415, 1.58225, 27.869555], [4.277116, 1.615135, 36.011399], [4.255919, 1.575904, 44.15978], [1.295592, 3.954039, 27.873799], [1.268652, 3.928416, 36.002723], [1.305031, 3.956839, 44.159707], [3.972326, 4.227847, 27.748333], [3.929498, 4.275996, 36.006161], [3.968678, 4.245992, 44.015628], [-0.201379, 5.272763, 21.687584], [-0.052414, 5.4925, 29.879369], [0.005137, 5.538786, 38.026795], [-0.119813, 5.36571, 46.198574], [2.827153, 2.838236, 29.808979], [2.770657, 2.775684, 37.950425], [2.916603, 2.88722, 46.089221], [5.516088, 5.548448, 23.783759], [5.542703, 5.541911, 31.931597], [5.547869, 5.547954, 40.08402], [2.762991, 2.794973, 23.833153], [2.772203, 2.771411, 31.931597], [2.768851, 2.769755, 40.081119], [2.791932, 2.739454, -0.022678], [5.551698, 5.545126, 27.858812], [5.543384, 5.542276, 36.007061], [5.546433, 5.533931, 44.161584], [2.761276, 2.753505, 27.872933], [2.772884, 2.771776, 36.007061], [2.786759, 2.776934, 44.158062], [2.778477, 5.534539, 25.918354], [2.773016, 0.001698, 34.045768], [2.765033, 0.018204, 42.190336], [5.553454, 2.757961, 25.938711], [5.542648, 2.771145, 34.045816], [5.548915, 2.769165, 42.201807], [2.69074, 5.62308, 21.846715], [2.794771, 5.511111, 29.820975], [2.772751, 5.541854, 37.968355], [2.783007, 5.533592, 46.085814], [5.541503, 2.767421, 29.815759], [5.544119, 2.772406, 37.968306], [0.001951, 2.772298, 46.105011]]}}, "run_times": ["r²SCAN relaxation of a strained layer in the DFT code, 4 runs (20 atoms): 58 to 103 s each on 16 vCPUs (AMD EPYC, Intel Xeon).", "r²SCAN bands and permittivity of a strained layer in the DFT code, 2 runs (20 atoms): 109 to 114 s each on 16 vCPUs (AMD EPYC, Intel Xeon).", "r²SCAN, HSE06, dielectric-dependent hybrid and spin–orbit levels of a strained layer in the DFT code, 2 runs (20 atoms): 159 to 231 s each on 16 vCPUs (Intel Xeon).", "r²SCAN relaxation of the superlattice (120 atoms): 349 s on 16 vCPUs (Intel Xeon)."]}